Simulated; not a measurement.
{"formula": "WRh9Ga2", "space_group": "P4/mmm", "property": "relaxed structure and formation energy", "method": {"name": "r²SCAN", "program": "dft", "known_error": "On alloys and other crystals with few anions or none in our tests, it missed measured formation enthalpies by 0.05 eV per atom and volumes by 1.5% on average. Its competing phases and elements may have used any of our builds. Put on one zero, their energies agreed within 0.13 meV per atom in nine of ten, but about one magnetic run in fifty ended in another state."}, "notes": ["A learned potential took the relaxation's first steps, and DFT finished it. No distortion of lower symmetry was looked for, except any that an order of spins or orbitals brings, so the crystal may be unstable against one.", "The values with spin–orbit coupling rest on a further run, with no atom moved. All the others leave it out.", "The hull is built from a list of measured and predicted phases of these elements, in the same method. Most of those were relaxed by a learned potential and then loosely by DFT, which in a few left the potential's cell as it was.", "In our tests the cohesive energies of 22 transition metals missed by 0.4 eV per atom on average, and a compound carries its elements' errors in proportion.", "The states at the Fermi level are averaged over about 0.1 eV.", "A label such as Rh1 counts that element's sites, in the structure's order.", "The formation energy is relative to bcc W, fcc Rh and α-Ga.", "Our list of phases has no other structure of this formula, so none was compared."], "structure": {"cell": {"a": 3.821, "c": 11.434}, "sites": [["W", "1a", 0, 0, 0], ["Rh", "1c", 0.5, 0.5, 0], ["Rh", "2e", 0, 0.5, 0.5], ["Rh", "2h", 0.5, 0.5, 0.3312], ["Rh", "4i", 0, 0.5, 0.1635], ["Ga", "2g", 0, 0, 0.3386]], "relaxed_in": "r²SCAN", "before_relaxation": {"source": "a calculated one, made by putting other elements into a structure from the Materials Project or the Crystallography Open Database and relaxing it with the learned potential PET-OMat", "space_group": "P4/mmm", "cell": {"a": 3.853, "c": 11.51}, "sites": [["W", "1a", 0, 0, 0], ["Rh", "1c", 0.5, 0.5, 0], ["Rh", "2e", 0, 0.5, 0.5], ["Rh", "2h", 0.5, 0.5, 0.3328], ["Rh", "4i", 0, 0.5, 0.1638], ["Ga", "2g", 0, 0, 0.336]]}}, "values": {"formation_energy_eV_per_atom": -0.312, "energy_above_hull_meV_per_atom": 39, "cohesive_energy_eV_per_atom": 5.53, "band_gap_eV": 0.0, "states_at_fermi_level_per_eV_per_atom": 0.91, "unenhanced_sommerfeld_coefficient_mJ_per_K2_per_mol_of_atoms": 2.15, "density_g_per_cm3": 12.43, "volume_Å3_per_atom": 13.91, "magnetic_order": "none", "formation_energy_with_spin_orbit_eV_per_atom": -0.307, "band_gap_with_spin_orbit_eV": 0.0, "states_at_fermi_level_with_spin_orbit_per_eV_per_atom": 0.92, "dimensions_of_bonding": 3, "is_polar": false, "nearest_neighbours_Å": {"Rh–Ga": 2.66, "Rh–Rh": 2.67, "W–Rh": 2.67}, "neighbours": {"W": "12 Rh (8 at 2.67 and 4 at 2.70 Å) [cuboctahedron]", "Rh1": "8 Rh at 2.67 Å and 4 W at 2.70 Å [cuboctahedron]", "Rh2": "4 Ga at 2.66 Å and 8 Rh (4 at 2.70 and 4 at 2.72 Å) [cuboctahedron]", "Rh3": "4 Ga at 2.70 Å and 8 Rh (4 at 2.71 and 4 at 2.72 Å) [cuboctahedron]", "Rh4": "2 W at 2.67 Å, 8 Rh (2 at 2.67, 4 at 2.70 and 2 at 2.71 Å) and 2 Ga at 2.77 Å [cuboctahedron]", "Ga": "12 Rh (4 at 2.66, 4 at 2.70 and 4 at 2.77 Å) [cuboctahedron]"}, "shortest_distances_of_other_pairs_Å": {"Ga–Ga": 3.69, "W–W": 3.82, "W–Ga": 3.87}, "lowest_mixture_of_other_formulas": [{"formula": "WRh8", "space_group": "I4/mmm", "share_of_atoms": 0.5, "formation_energy_eV_per_atom": -0.15, "structure_is_from": "Alexandria"}, {"formula": "RhGa", "space_group": "Pm-3m", "share_of_atoms": 0.333, "formation_energy_eV_per_atom": -0.727, "structure_is_from": "the Materials Project"}, {"formula": "WRh5", "space_group": "Cmmm", "share_of_atoms": 0.167, "formation_energy_eV_per_atom": -0.202, "structure_is_from": "Alexandria"}], "energy_above_that_mixture_meV_per_atom": 39}, "notes_on_the_results": {"notes": ["No lower state came from starting with parallel or opposed spins."]}, "run_times": {"relaxation_and_ground_state": ["The learned potential PET-MAD, first guess at the structure, which DFT may not use (12 atoms): 17 s on 4 vCPUs (AMD EPYC).", "r²SCAN single point, 22 runs: from 5 s (12 atoms, 243 k-points, light settings) to 70 s (24 atoms, 100 k-points, spin-polarised, light settings) on 4 vCPUs, summing to 7.9 min.", "r²SCAN relaxation (12 atoms, 256 k-points, 5 steps): 17 s on 4 vCPUs (AMD EPYC 9R45).", "r²SCAN single point with band energies (12 atoms, 256 k-points, bands at 126 k-points): 31 s on 4 vCPUs (Intel Xeon 6975P-C).", "r²SCAN single point with density of states (12 atoms, 128 k-points, 1,024-point k-mesh for the density of states): 17 s on 4 vCPUs (AMD EPYC 9R45).", "r²SCAN+SOC single point with density of states (12 atoms, 128 k-points, 1,024-point k-mesh for the density of states): 57 s on 4 vCPUs (Intel Xeon 6975P-C).", "Together these used 41 vCPU-minutes."]}}